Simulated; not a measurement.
{"formula": "ZnS2", "space_group": "Pa-3", "property": "refractive index and optical absorption", "method": {"name": "r²SCAN by independent particles, moved to HSE06's gap, without excitons, local fields, phonons or spin–orbit coupling", "program": "dft", "known_error": "In our tests on 54 crystals with direct gaps over 1.2 eV, it missed the refractive index measured below the gap by 3% on average, while Abbe numbers were about a quarter too high, and absorption near the edge was often only half the measured."}, "notes": ["The onsets share the error of HSE06's gap. In our tests on 150 semiconductors to which it gave 1 to 4 eV, HSE06 missed the measured gap by 0.3 eV on average, and was up to about 1 eV too narrow in ionic ones.", "The remaining notes are on the crystal's structure and ground state.", "The gap in r²SCAN is typically 20 to 30% too narrow, by our tests."], "caution": "Some of these results are doubtful; see the notes after them.", "values": {"refractive_index_at_long_wavelengths": 2.63, "electronic_permittivity": 6.94, "refractive_index_at_589_nm": 2.79, "abbe_number": null, "onset_of_direct_absorption_at_1_per_μm_eV": 3.15, "onset_above_band_gap_eV": 0.65, "onset_of_direct_absorption_at_10_per_μm_eV": 3.42, "direct_absorption_at_589_nm_per_μm": 0, "efficiency_of_an_ideal_solar_cell_0.5_μm_thick_by_direct_absorption_percent": 2.4}, "structure": {"cell": {"a": 5.949}, "sites": [["Zn", "4a", 0, 0, 0], ["S", "8c", 0.3994, 0.3994, 0.3994]], "relaxed_in": "r²SCAN", "starting_structure": "a calculated one from the Materials Project"}, "ground_state": {"method": "r²SCAN", "program": "dft", "energy_above_hull_meV_per_atom": 145, "magnetic_order": "none"}, "notes_on_the_results": {"notes": ["Every transition is moved up by 0.86 eV, which makes the least direct gap 2.86 eV, as in HSE06. The band gap in HSE06 is 2.50 eV, and without phonons nothing is absorbed between the two.", "The transition across r²SCAN's least direct gap, at Γ, is forbidden or nearly so: its Kane energy 2|p|²/m is under 0.01 eV. The first transition at that point whose mean Kane energy is 1 eV or more lies 0.71 eV higher.", "Up to 10 eV, the mean ε₂, smoothed, has peaks of 4.3 at 3.7 eV, 13 at 6.4 eV and 11 at 8.0 eV.", "The index rises by 0.1380 from 656 to 486 nm, for an Abbe number of 13.0, which doesn't count, since with phonons the crystal would absorb some of that light across its indirect gap.", "Sunlight (AM1.5G) offers 6.2 mA/cm² above the band gap of 2.50 eV, of which a film 500 nm thick on a mirror, with no reflection at its front, absorbs 1.2 by direct transitions. With only the radiative loss of a perfect absorber with that gap, a film's efficiency would be 2.4%. With so indirect a gap a real film also absorbs with a phonon's help, as silicon does, and could be far more efficient."]}, "run_times": {"this_property": ["HSE06 single point with band energies (12 atoms, 54 k-points, bands at 1 k-point): 16 s on 16 vCPUs (AMD EPYC).", "r²SCAN single point with independent-particle optics, 2 runs (12 atoms, 5×5×5 k-mesh): 6 s (1 k-point for the optics, 19 empty bands) and 82 s (43 empty bands) on 4 vCPUs (AMD EPYC).", "Together these used 10 vCPU-minutes."]}}